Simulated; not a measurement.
{"formula": "Ca2RhSnGe", "space_group": "C2/m", "property": "plasma frequency and Fermi velocity", "method": {"name": "r²SCAN", "program": "The DFT code and BoltzTraP2 26.3.1", "known_error": "In our tests on 28 metals, its plasma frequencies missed the measured ones by 13% in the median and were mostly too high, most of all in the magnets Fe and FeSn, at 1.7 and 2.6 times the measured."}, "notes": ["BoltzTraP2 interpolated the bands from 248 irreducible k-points. The sums over the Fermi surface are at 300 K, without spin–orbit coupling. The plasma frequency is Drude's, unscreened. All electrons are taken to have one mean free path λ, which isn't calculated. Correlations that make electrons heavier are left out."], "structure": {"cell": {"a": 11.217, "b": 4.425, "c": 10.855, "beta": 119.25}, "sites": [["Ca", "4i", 0.001, 0, 0.1613], ["Ca", "4i", 0.1897, 0, 0.6165], ["Rh", "4i", 0.269, 0, 0.1129], ["Sn", "4i", 0.4902, 0, 0.6298], ["Ge", "4i", 0.3419, 0, 0.9337]], "relaxed_in": "r²SCAN", "starting_structure": "a calculated one from the Open Quantum Materials Database"}, "values": {"plasma_frequency_eV": 2.89, "rms_fermi_velocity_1e5_m_per_s": 4.44, "resistivity_times_mean_free_path_1e-16_ohm_m2": 28.0, "lowest_plasma_frequency_eV": 1.75, "highest_plasma_frequency_eV": 4.1, "resistivity_times_mean_free_path_along_best_axis_1e-16_ohm_m2": 14.8, "resistivity_times_mean_free_path_along_worst_axis_1e-16_ohm_m2": 67.5}, "ground_state": {"method": "r²SCAN", "program": "dft", "energy_above_hull_meV_per_atom": 35, "magnetic_order": "none"}, "notes_on_the_results": {"notes": ["The plasma frequency is 4.10 eV along b, 2.30 at 6° from the normal to the bc plane and 1.75 at 6° from c, with a root mean square of 2.89. On their own k-mesh, these sums have 0.38 states per eV and atom at the Fermi level.", "The resistivity times λ is 14.8 × 10⁻¹⁶ Ω m² along b, 40.1 at 11° from the normal to the bc plane and 67.5 at 11° from c, with a harmonic mean of 28.0."]}, "run_times": {"this_property": ["r²SCAN single point with band energies, 3 runs (10 atoms, 225 k-points): from 11 s (bands at 112 k-points) to 20 s (bands at 320 k-points) on 16 vCPUs (AMD EPYC), summing to 48 s.", "BoltzTraP2, band interpolation and Boltzmann transport, 2 runs (10 atoms, 6 bands): 2 s (112 irreducible k-points) and 3 s (248 irreducible k-points) on 4 vCPUs (Intel Xeon).", "Together these used 13 vCPU-minutes."]}}